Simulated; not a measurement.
{"formula": "Ti2Co3Zn2", "space_group": "R-3m", "property": "orbital make-up of the electronic states", "method": {"name": "r²SCAN, with Löwdin's projections of the states", "program": "our DFT code", "known_error": "In our tests on 61 crystals, our DFT code and VASP agreed within 0.05 eV on a centre and 1 point on a share nine times in ten, but another choice of orbitals often changes a share by 10 to 60% of itself, and typically moves a centre by 0.1 eV, or by 0.3 for an early metal's d and 0.7 for a metal's p."}, "notes": ["Our DFT code projects the states on free atoms' orbitals, made orthogonal by Löwdin's method, and our own script averages over energy, so counts and shares are approximate.", "A shell's centre is the mean energy of the middle 80% of its filled states, over all its element's atoms, and its marks are the means around their 10% and 90% points. Its count includes its share of the bonds, so a formally empty shell has one too.", "In our tests against measurement (in arXiv:1505.05245 and arXiv:2007.11150), r²SCAN put the d states of Zn and Cd 1.6 to 3.2 eV too high.", "Energies are from the Fermi level, and states are counted down to −12 eV, or −17 for Ti 3d and Zn 3d. A shell may have gaps between its marks, so its centre is a mean and needn't be a level. Weight in a distant band can pull a mark far out, and the centre too.", "Densities of states are of both spins, and are converged to about 5%, except beside narrow peaks and in dips. Those at the Fermi level are averaged over about 0.1 eV, so beside a steep edge they take in its tail.", "The rest of the states lies in shells that aren't named, such as most elements' outer s, or in no orbital, as between the atoms. Most metals' empty p shells aren't projected on, so their neighbours' counts and shares take in part of that weight.", "The remaining notes are on the crystal's structure and ground state.", "r²SCAN puts the magnetic metals Cr, Fe and Co too low in energy beside many of their compounds, so one that has been made can seem unstable, most of all where that element is among its competing phases.", "r²SCAN can give a metal moments that are too large, or that the real one lacks, and can choose the wrong order."], "values": {"filled_shells": {"Ti 3d": {"electrons_per_atom": 3.0, "centre_eV": -2.08, "lower_mark_eV": -4.1, "upper_mark_eV": -0.5}, "Co 3d": {"electrons_per_atom": 8.0, "centre_eV": -1.88, "lower_mark_eV": -3.4, "upper_mark_eV": -0.7}, "Zn 3d": {"electrons_per_atom": 9.9, "centre_eV": -7.15, "lower_mark_eV": -7.4, "upper_mark_eV": -6.7}}, "states_at_the_fermi_level_per_eV_per_atom": 0.56, "mean_states_per_eV_per_atom_in_ranges_from_the_fermi_level": {"−1.5 to 0 eV": 1.21, "−0.3 to 0 eV": 0.69, "0 to 0.3 eV": 0.5, "0 to 1.5 eV": 0.54}, "shares_at_the_fermi_level_percent": {"Co 3d": 46, "Ti 3d": 26, "Zn 3d": 1, "the rest": 27}, "states_at_the_fermi_level_per_eV_per_atom_of_its_element": {"Ti 3d": 0.5, "Co 3d": 0.6, "Zn 3d": 0.018}}, "structure": {"cell": {"a": 4.128, "c": 18.911}, "sites": [["Ti", "6c", 0, 0, 0.3862], ["Co", "3a", 0, 0, 0], ["Co", "6c", 0, 0, 0.2581], ["Zn", "6c", 0, 0, 0.1318]], "relaxed_in": "r²SCAN", "starting_structure": "a calculated one from the Alexandria database"}, "ground_state": {"method": "r²SCAN", "program": "our DFT code", "energy_above_hull_meV_per_atom": 116, "magnetic_order": "antiferromagnetic"}, "notes_on_the_results": {"notes": ["Within 1.5 eV of the Fermi level the density of states, per eV and atom and averaged over about 0.1 eV, is highest (2.22) at the lower end of that range. Within 1.5 eV of the Fermi level it is lowest (0.34) at +0.85 eV."]}, "run_times": {"this_property": ["Our DFT code, r²SCAN single point with density of states (14 atoms, 10×10×10 k-mesh, 18×18×18 k-mesh for the density of states, spin-polarised): 2.5 min on 16 vCPUs (Intel Xeon)."]}}